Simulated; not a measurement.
{"formula": "CaNi3", "space_group": "R-3m", "property": "electric field gradients and quadrupole couplings", "method": {"name": "r²SCAN", "program": "our DFT code", "known_error": "In our tests on 74 crystals, none a known magnet or with a U, 83 quadrupole couplings lay typically 10% from the measured ones, but small ones can be far off, and in four salts with nearly degenerate d orbitals Fe's Mössbauer splittings were mostly 1.6 to 3 times too large."}, "notes": ["The gradients are for atoms at rest. Vzz is the tensor's principal value of largest size. A coupling is the size of eQVzz/h, for the isotope's tabulated quadrupole moment Q (Stone, IAEA, INDC(NDS)-0833, 2021). A site's number counts its element's sites in the structure's order.", "The gradients are those of the magnetic state, whose order, uneven filling of the orbitals or slight distortion can give a site a gradient or an asymmetry that the structure's symmetry forbids. Where it makes a site's atoms differ, the largest is given. An NQR line leaves out the hyperfine field of that order, which would split it.", "The remaining notes are on the crystal's structure and ground state.", "r²SCAN can give a metal moments that are too large, or that the real one lacks, and can choose the wrong order."], "caution": "Some of these results are doubtful; see the notes after them.", "values": {"sites": {"Ca1": {"Vzz_1e21_V_per_m2": 2.94, "asymmetry": 0.0, "Vzz_axis": "along c", "isotope": "43Ca", "quadrupole_coupling_size_MHz": 2.9, "highest_NQR_line_MHz": 0.622}, "Ca2": {"Vzz_1e21_V_per_m2": 0.05, "asymmetry": 0.0, "Vzz_axis": "along c", "isotope": "43Ca", "quadrupole_coupling_size_MHz": 0.048, "highest_NQR_line_MHz": 0.01}, "Ni1": {"Vzz_1e21_V_per_m2": -2.36, "asymmetry": 0.0, "isotope": "61Ni", "quadrupole_coupling_size_MHz": 9.25, "highest_NQR_line_MHz": 4.62}, "Ni2": {"Vzz_1e21_V_per_m2": 0.93, "asymmetry": 0.0, "isotope": "61Ni", "quadrupole_coupling_size_MHz": 3.63, "highest_NQR_line_MHz": 1.82}, "Ni3": {"Vzz_1e21_V_per_m2": -1.19, "asymmetry": 0.77, "isotope": "61Ni", "quadrupole_coupling_size_MHz": 4.67, "highest_NQR_line_MHz": 2.56}}}, "structure": {"cell": {"a": 4.95, "c": 24.051}, "sites": [["Ca", "3a", 0, 0, 0], ["Ca", "6c", 0, 0, 0.1402], ["Ni", "3b", 0, 0, 0.5], ["Ni", "6c", 0, 0, 0.3322], ["Ni", "18h", 0.1654, 0.8346, 0.4137]], "relaxed_in": "r²SCAN", "starting_structure": "a calculated one from the Materials Project"}, "ground_state": {"method": "r²SCAN", "program": "our DFT code", "energy_above_hull_meV_per_atom": 0, "magnetic_order": "ferromagnetic"}, "notes_on_the_results": {"notes": ["The gradient at Ni1, Ni2 and Ni3 is less sure than the known error says. In our repeats of gradients over 0.3 × 10²¹ V/m² that passed our other checks, our DFT code's and VASP's sizes differed by over a quarter at 17 of 48 sites of Ni and 12 of 44 of Ir, against 4% of all others.", "At Ni1, Ni2 and Ni3, a coarser mesh of k-points may change the gradient by up to a quarter, or by 0.04 × 10²¹ V/m² where it is small."]}, "run_times": {"this_property": ["Our DFT code, r²SCAN single point with electric field gradients, 2 runs (12 atoms, spin-polarised): 27 s (500 k-points) and 48 s (1,323 k-points) on 16 vCPUs (AMD EPYC)."]}}